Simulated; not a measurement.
{"formula": "CaPdGe3", "space_group": "P2/m", "property": "Bader charges", "method": {"name": "r²SCAN, with Bader's analysis of the density", "program": "our DFT code", "known_error": "In our tests on over 100 crystals, our DFT code's and VASP's mean charges of an element differed by 0.01 e in the median, and by about 0.3 e at most, in perchlorates, where our DFT code's match a calculation with all the electrons."}, "notes": ["Sites are numbered by element in the order of the structure's list, and are given only where an element's atoms differ by 0.05 e or more.", "A Bader charge is not an oxidation state: in a salt it's usually smaller, and in an alloy it also counts how the atoms share the space.", "Our own script averages the atoms' charges, and gives any maximum of the density on a bond between two like atoms of a non-metal or metalloid to those atoms.", "Electrons between the atoms, as in an electride, count as an atom's unless the density has a maximum there."], "caution": "The crystal's structure or ground state is in some doubt; see the notes after the results.", "values": {"mean_charges_e": {"Ca": 1.42, "Pd": -0.82, "Ge": -0.2}, "charges_of_unlike_sites_e": {"Ge1": 0.0, "Ge2": 0.05, "Ge3": -0.64}, "mean_basin_volumes_Å3": {"Ca": 14.0, "Pd": 21.7, "Ge": 21.7}}, "structure": {"cell": {"a": 4.176, "b": 4.229, "c": 11.592, "beta": 100.18}, "sites": [["Ca", "2m", 0.1697, 0, 0.334], ["Pd", "2n", 0.4059, 0.5, 0.7763], ["Ge", "2m", 0.3829, 0, 0.8943], ["Ge", "2n", 0.0464, 0.5, 0.1072], ["Ge", "2n", 0.2808, 0.5, 0.5615]], "relaxed_in": "r²SCAN", "starting_structure": "a calculated one from the Alexandria database"}, "ground_state": {"method": "r²SCAN", "program": "our DFT code", "energy_above_hull_meV_per_atom": 54, "magnetic_order": "none"}, "notes_on_the_results": {"notes": ["The remaining notes are on the crystal's structure and ground state.", "Another structure of this formula, one built by analogy with a form of SrPdGe₃, in space group I4mm, lies 10 meV per atom below the crystal."]}, "run_times": {"this_property": ["Our DFT code, r²SCAN single point with Bader charges (10 atoms, 480 k-points): 22 s on 16 vCPUs (Intel Xeon)."]}}